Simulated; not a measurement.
{"formula": "Ir4Cu2B3", "space_group": "Amm2", "property": "electric field gradients and quadrupole couplings", "method": {"name": "r²SCAN", "program": "dft", "known_error": "These runs use's own PAW data, which differ from the ground state's."}, "notes": ["The gradients are for atoms at rest. Vzz is the tensor's principal value of largest size. A coupling is the size of eQVzz/h, for the isotope's tabulated quadrupole moment Q (Stone, IAEA, INDC(NDS)-0833, 2021). A site's number counts its element's sites in the structure's order.", "Spin–orbit coupling is left out, which can move the gradients at and beside Ir. In our tests it moved some heavy elements' by next to nothing, and Bi's in Bi₂Se₃ by over half."], "caution": "Some of these results are doubtful; see the notes after them.", "values": {"sites": {"Ir1": {"Vzz_1e21_V_per_m2": 4.3, "asymmetry": 0.83, "Vzz_axis": "along c", "isotope": "191Ir", "quadrupole_coupling_size_MHz": 84.8, "highest_NQR_line_MHz": 47.0}, "Ir2": {"Vzz_1e21_V_per_m2": -11.1, "asymmetry": 0.4, "Vzz_axis": "along a", "isotope": "191Ir", "quadrupole_coupling_size_MHz": 218, "highest_NQR_line_MHz": 112}, "Ir3": {"Vzz_1e21_V_per_m2": 3.42, "asymmetry": 0.84, "Vzz_axis": "along a", "isotope": "191Ir", "quadrupole_coupling_size_MHz": 67.4, "highest_NQR_line_MHz": 37.5}, "Ir4": {"Vzz_1e21_V_per_m2": 9.54, "asymmetry": 0.79, "Vzz_axis": "along c", "isotope": "191Ir", "quadrupole_coupling_size_MHz": 188, "highest_NQR_line_MHz": 103}, "Cu1": {"Vzz_1e21_V_per_m2": 0.72, "asymmetry": 0.68, "isotope": "63Cu", "quadrupole_coupling_size_MHz": 3.82, "highest_NQR_line_MHz": 2.05}, "Cu2": {"Vzz_1e21_V_per_m2": 0.48, "asymmetry": 0.95, "isotope": "63Cu", "quadrupole_coupling_size_MHz": 2.54, "highest_NQR_line_MHz": 1.45}, "B1": {"Vzz_1e21_V_per_m2": -0.26, "asymmetry": 0.09, "isotope": "11B", "quadrupole_coupling_size_MHz": 0.254, "highest_NQR_line_MHz": 0.127}, "B2": {"Vzz_1e21_V_per_m2": 0.9, "asymmetry": 0.06, "isotope": "11B", "quadrupole_coupling_size_MHz": 0.885, "highest_NQR_line_MHz": 0.443}, "B3": {"Vzz_1e21_V_per_m2": 0.4, "asymmetry": 0.23, "isotope": "11B", "quadrupole_coupling_size_MHz": 0.395, "highest_NQR_line_MHz": 0.199}}}, "structure": {"cell": {"a": 2.802, "b": 2.834, "c": 25.49}, "sites": [["Ir", "2a", 0, 0, 0], ["Ir", "2a", 0, 0, 0.4004], ["Ir", "2b", 0.5, 0, 0.1009], ["Ir", "2b", 0.5, 0, 0.7027], ["Cu", "2a", 0, 0, 0.2742], ["Cu", "2b", 0.5, 0, 0.8298], ["B", "2a", 0, 0, 0.1693], ["B", "2a", 0, 0, 0.5613], ["B", "2b", 0.5, 0, 0.9362]], "relaxed_in": "r²SCAN", "starting_structure": "a calculated one from the Materials Project"}, "ground_state": {"method": "r²SCAN", "program": "dft", "energy_above_hull_meV_per_atom": 1, "magnetic_order": "none"}, "notes_on_the_results": {"notes": ["At Ir3, a coarser mesh of k-points changes the gradient by 6%.", "By Löwdin's projections in the DFT code, Ir1's d orbitals hold 7.84 electrons, and dxy + dx²−y² − (dxz + dyz)/2 − dz² is +0.17, with z along the axis of Vzz; Ir2's d orbitals hold 7.95 electrons, and dxy + dx²−y² − (dxz + dyz)/2 − dz² is +0.13, with z along the axis of Vzz; Ir4's d orbitals hold 7.94 electrons, and dxy + dx²−y² − (dxz + dyz)/2 − dz² is −0.30, with z along the axis of Vzz. These counts move charge from anions to cations, so they compare only between sites with like neighbours, and to about 0.03 electron. A positive imbalance makes Vzz more positive, but uneven p orbitals, which aren't counted, often outweigh it.", "The gradient at Ir1, Ir2, Ir3 and Ir4 is less sure than the known error says.", "At Cu1, Cu2, B1, B2 and B3, a coarser mesh of k-points may change the gradient by up to a quarter, or by 0.04 × 10²¹ V/m² where it is small.", "Where the asymmetry is near 1, Vzz's sign and axis say little."]}, "run_times": {"this_property": ["r²SCAN single point with electric field gradients (9 atoms, 3,840 k-points): 78 s on 4 vCPUs (Intel Xeon).", "r²SCAN single point with electric field gradients on a coarser k-mesh as a check (9 atoms, 1,872 k-points): 2.2 min on 4 vCPUs (Intel Xeon).", "r²SCAN single point (9 atoms, 864 k-points): 58 s on 4 vCPUs (AMD EPYC).", "Together these used 18 vCPU-minutes."]}}